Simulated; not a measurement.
{"molecule": "Mo(NH2)", "what": "The cross section and rate for the ionisation of amidomolybdenum by electrons, with its polarisability, in the gas", "formula": "H2MoN", "ligands": {"NH2": "amido"}, "about": "Each species is calculated as one molecule in vacuum, in its lowest form found. Molecules are chosen to fill series, and some have never been made.", "series": ["The ions of M(NH2), in the gas", "The ions of MoX, in the gas", "The ions of MoOₙ(NH2), in the gas", "The ions of Mo(NtBu)ₙ(NH2), in the gas", "The ions of MoCpₙ(NH2), in the gas", "The ions of MoFₙ(NH2), in the gas", "The ions of MoClₙ(NH2), in the gas", "The ions of Mo(NH2)ₙ, in the gas"], "method": {"structure": "The lowest form found of the neutral, a sextet, from starts that the learned potential OrbMol-v2 proposed. It was relaxed in ωB97X-D3(BJ), in PySCF.", "cross_section": "The binary-encounter-Bethe (BEB) model of Kim and Rudd (Phys. Rev. A 50, 3954), a formula with no fitted constant, on the binding and kinetic energies of Hartree–Fock orbitals from PySCF 2.15.1. Those are in def2-TZVP. The level with the largest share (95%) of the orbital that ωB97X-D3(BJ)'s ion lacks is moved to ωB97M-V's vertical ionisation energy, as is any that lies above that, and the others keep Hartree–Fock's energies, which are often too deep. The rates depend strongly on those levels, so they're rougher than the peak. It's the total over all the ions that a collision gives, but leaves out excitation followed by autoionisation. Orbitals of like energies are listed together. Atoms beyond Ne have that basis uncontracted, and SBKJC core potentials, after Huo and Kim (Chem. Phys. Lett. 319, 576). Ionisation from those cores is left out.", "on_G₀W₀'s_levels": "The same sum, on ωB97X-D3(BJ)'s orbitals in that basis, with their binding energies from PySCF's G₀W₀ (density-fitted, by analytic continuation), and with no level moved. Each estimates a band of the photoelectron spectrum, without spin–orbit coupling, though beyond about 20 eV a real band often breaks up into satellites. Levels that DFT puts deeper than 40 eV only keep DFT's energies, and are marked so. A level's make-up is Löwdin's, in the free atoms' orbitals. Each spin has levels of its own, which only roughly stand for the ion's multiplets.", "dipole_and_polarisability": "ωB97M-V without its VV10 term, in PySCF, with all electrons in x2c-TZVPPall and diffuse functions. The polarisability is the electronic part alone, from the dipole in small static fields."}, "checks_against_measurements": ["On 1 measured peak cross section of a transition metal's compound, BEB on Hartree–Fock's levels is off by 0.30 Å² (2.0%), but that is too few to judge. BEB on G₀W₀'s levels is off by 9.7%.", "The rates, and the cross sections away from the peak, aren't checked.", "On 23 measured first photoelectron bands of transition metals' compounds (mostly closed shells), G₀W₀ is off by a mean of 0.25 eV (2.6%) and at most 0.7 eV, which passes the limit of 5% that was set beforehand. Their deeper levels aren't checked.", "On 16 measured polarisabilities (of hydrides, halides, three metallocenes and OsO4), ωB97M-V is off by a mean of 0.31 Å³ (3.6%), which passes the limit of 6% that was set beforehand, as do its trends. It had no case like this one, so this counts as unchecked."], "doubts": ["Some of these results are doubtful; see the notes after them."], "vertical_ionisation_energy_eV": {"ωB97M-V": 6.81, "PBE0-D3(BJ)": 6.83, "r²SCAN-D4": 6.83, "B2GP-PLYP-D3(BJ)": 6.87, "CCSD(T)": 6.78}, "Hartree–Fock_orbitals_[binding_eV,kinetic_eV,electrons]": [[7.3, 18.0, 1], [7.9, 45.5, 1, "moved to the ionisation energy"], [10.0, 38.7, 1], [10.2, 52.4, 3], [11.7, 43.9, 1], [13.5, 43.6, 2], [16.5, 34.6, 2], [28.8, 50.2, 2], [44.8, 51.2, 2], [46.0, 49.9, 1], [52.6, 49.3, 3], [77.3, 33.1, 1], [83.0, 32.3, 1], [421.5, 601.9, 2]], "BEB_cross_section_Å²": {"8 eV": 0.29, "10 eV": 0.942, "12 eV": 1.87, "15 eV": 3.25, "20 eV": 5.17, "30 eV": 7.37, "50 eV": 8.81, "70 eV": 8.98, "100 eV": 8.57, "200 eV": 6.71, "500 eV": 3.93, "1000 eV": 2.38}, "its_peak": {"eV": 65, "Å²": 8.99}, "BEB_rate_coefficient_for_Maxwellian_electrons_m³_per_s": {"kT = 2 eV": {"value": 1.1e-15, "with_the_methods'_highest_and_lowest_ionisation_energies": [1.1e-15, 1.1e-15]}, "kT = 3 eV": {"value": 5.4e-15, "with_the_methods'_highest_and_lowest_ionisation_energies": [5.3e-15, 5.4e-15]}, "kT = 5 eV": {"value": 2.3e-14, "with_the_methods'_highest_and_lowest_ionisation_energies": [2.3e-14, 2.3e-14]}, "kT = 10 eV": {"value": 8.5e-14, "with_the_methods'_highest_and_lowest_ionisation_energies": [8.5e-14, 8.5e-14]}}, "on_G₀W₀'s_levels": {"G₀W₀_levels_[binding_eV,kinetic_eV,electrons,make-up]": [[6.8, 48.1, 1, "52% Mo 4d, 40% N 2p"], [7.4, 21.6, 1, "65% Mo 5s, 29% Mo 4d"], [8.3, 51.3, 3, "97% Mo 4d"], [9.0, 39.1, 1, "87% N 2p"], [10.1, 41.6, 1, "57% N 2p, 43% Mo 4d"], [12.3, 45.0, 1, "70% N 2p"], [12.6, 45.1, 1, "65% N 2p, 20% Mo 4d"], [15.6, 35.5, 2, "64% N 2p, 32% H 1s"], [25.0, 51.1, 2, "62% N 2s, 30% H 1s"], [41.9, 50.5, 3, "99% Mo 4p", "DFT's"], [45.3, 49.8, 3, "99% Mo 4p", "DFT's"], [69.4, 33.2, 1, "99% Mo 4s", "DFT's"], [72.1, 32.9, 1, "99% Mo 4s", "DFT's"], [390.7, 601.4, 2, "100% N 1s", "DFT's"]], "BEB_cross_section_Å²": {"8 eV": 0.243, "10 eV": 1.3, "12 eV": 2.51, "15 eV": 4.16, "20 eV": 6.33, "30 eV": 8.74, "50 eV": 10.3, "70 eV": 10.4, "100 eV": 9.88, "200 eV": 7.67, "500 eV": 4.45, "1000 eV": 2.69}, "its_peak": {"eV": 63, "Å²": 10.4}, "BEB_rate_coefficient_for_Maxwellian_electrons_m³_per_s": {"kT = 2 eV": 1.4e-15, "kT = 3 eV": 6.8e-15, "kT = 5 eV": 2.9e-14, "kT = 10 eV": 1e-13}, "agreement": "Its first level, at 6.82 eV, is within 1% of ωB97M-V's vertical ionisation energy. Its peak is 16% above that on Hartree–Fock's levels, and its rate at kT = 3 eV is 26% above theirs."}, "in_ωB97M-V": {"dipole_moment_D": 1.18, "mean_polarisability_Å³": 11.2}, "atoms_in_ωB97X-D3(BJ)_Å": "Mo 0.000 0.000 0.000; N 0.906 -0.663 1.621; H 1.565 -0.131 2.171; H 0.770 -1.579 2.023", "notes_on_the_results": {"doubts": ["Mo(NH2) keeps 1 imaginary mode, of up to 197i cm⁻¹, which pushing the atoms that way didn't remove."]}, "run_times": ["ωB97X-D3(BJ) relaxations of a neutral species, with its vibrations, and its single points in four functionals and with spin–orbit coupling, and its ions at that structure, its Hartree–Fock orbitals and its dipole in small fields, in PySCF (4 atoms): 308 s on 4 vCPUs (Intel Xeon).", "ωB97X-D3(BJ) single points of a neutral and its cation, with the neutral's Hartree–Fock orbitals and G0W0 levels, in PySCF (4 atoms): 16 s on 4 vCPUs (Intel Xeon)."]}